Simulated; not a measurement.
{"formula": "TaWC", "space_group": "P3m1", "property": "orbital make-up of the electronic states", "method": {"name": "r²SCAN, with Löwdin's projections of the states", "program": "our DFT code", "known_error": "In our tests on 61 crystals, our DFT code and VASP agreed within 0.05 eV on a centre and 1 point on a share nine times in ten, but another choice of orbitals often changes a share by 10 to 60% of itself, and typically moves a centre by 0.1 eV, or by 0.3 for an early metal's d and 0.7 for a metal's p."}, "notes": ["Our DFT code projects the states on free atoms' orbitals, made orthogonal by Löwdin's method, and our own script averages over energy, so counts and shares are approximate.", "A shell's centre is the mean energy of the middle 80% of its filled states, over all its element's atoms, and its marks are the means around their 10% and 90% points. Its count includes its share of the bonds, so a formally empty shell has one too.", "Energies are from the Fermi level, and states are counted down to −17 eV. A shell may have gaps between its marks, so its centre is a mean and needn't be a level. Weight in a distant band can pull a mark far out, and the centre too.", "Densities of states are of both spins, and are converged to about 5%, except beside narrow peaks and in dips. Those at the Fermi level are averaged over about 0.1 eV, so beside a steep edge they take in its tail.", "The rest of the states lies in shells that aren't named, such as most elements' outer s, or in no orbital, as between the atoms. Most metals' empty p shells aren't projected on, so their neighbours' counts and shares take in part of that weight.", "These states are calculated without spin–orbit coupling, which would split Ta 5d and W 5d."], "values": {"filled_shells": {"Ta 5d": {"electrons_per_atom": 3.9, "centre_eV": -3.68, "lower_mark_eV": -8.6, "upper_mark_eV": -1.1}, "W 5d": {"electrons_per_atom": 4.8, "centre_eV": -3.66, "lower_mark_eV": -8.1, "upper_mark_eV": -0.9}, "C 2p": {"electrons_per_atom": 3.3, "centre_eV": -5.83, "lower_mark_eV": -7.6, "upper_mark_eV": -3.3}}, "states_at_the_fermi_level_per_eV_per_atom": 0.32, "mean_states_per_eV_per_atom_in_ranges_from_the_fermi_level": {"−1.5 to 0 eV": 0.31, "−0.3 to 0 eV": 0.31, "0 to 0.3 eV": 0.34, "0 to 1.5 eV": 0.47}, "shares_at_the_fermi_level_percent": {"W 5d": 52, "Ta 5d": 40, "C 2p": 6, "the rest": 2}, "states_at_the_fermi_level_per_eV_per_atom_of_its_element": {"Ta 5d": 0.39, "W 5d": 0.5, "C 2p": 0.057}}, "structure": {"cell": {"a": 3.088, "c": 4.757}, "sites": [["Ta", "1a", 0, 0, 0], ["W", "1b", "1/3", "2/3", 0.4947], ["C", "1c", "2/3", "1/3", 0.739]], "relaxed_in": "r²SCAN", "starting_structure": "a calculated one from the Alexandria database"}, "ground_state": {"method": "r²SCAN", "program": "our DFT code", "energy_above_hull_meV_per_atom": 98, "magnetic_order": "none"}, "notes_on_the_results": {"notes": ["Within 1.5 eV of the Fermi level the density of states, per eV and atom and averaged over about 0.1 eV, is highest (0.70) at +1.45 eV. Within 1.5 eV of the Fermi level it is lowest (0.17) at −1.10 eV."]}, "run_times": {"this_property": ["Our DFT code, r²SCAN single point with density of states (3 atoms, 1,352 k-points, 8,064-point k-mesh for the density of states): 32 s on 4 vCPUs (AMD EPYC)."]}}